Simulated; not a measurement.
{"formula": "Sn(SO3)2", "space_group": "P2_1/c", "property": "spin–orbit splittings at the band edges", "method": {"name": "r²SCAN with spin–orbit coupling", "program": "dft", "known_error": "In our tests on 11 semiconductors with no atom heavier than tellurium, r²SCAN's split-off energies were typically 5% under the measured ones (in Carrier and Wei, arXiv:cond-mat/0403409), while its gaps are usually too narrow, and its spin splittings have had only one test against measurement (Sakano et al., arXiv:1205.3005)."}, "notes": ["The bands, and so the gap, were made self-consistent with spin–orbit coupling, with no atom moved.", "The crystal has an inversion, which with time reversal keeps every level twofold, so no band's spins are split.", "Coordinates of k are in the reciprocal axes of the conventional cell.", "The remaining notes are on the crystal's structure and ground state.", "The gap in r²SCAN is typically 20 to 30% too narrow, by our tests."], "structure": {"cell": {"a": 4.734, "b": 8.421, "c": 7.083, "beta": 114}, "sites": [["Sn", "2a", 0, 0, 0], ["S", "4e", 0.3432, 0.1589, 0.7092], ["O", "4e", 0.0859, 0.0769, 0.7522], ["O", "4e", 0.2746, 0.1619, 0.2107], ["O", "4e", 0.3693, 0.6511, 0.581]], "relaxed_in": "r²SCAN", "starting_structure": "a guess, made by putting other elements into another crystal's structure, and relaxing or resizing it with learned potentials"}, "values": {"r²SCAN_gap_without_the_coupling_eV": 3.39, "r²SCAN_gap_with_the_coupling_eV": 3.39, "valence_top_at": "Γ", "conduction_bottom_at": "near k = (0.29, 0, −0.6)", "valence_spin_splitting_meV": 0, "valence_spin_splitting_coefficient_α_eV_Å": 0, "conduction_spin_splitting_meV": 0, "conduction_spin_splitting_coefficient_α_eV_Å": 0}, "ground_state": {"method": "r²SCAN", "program": "dft", "energy_above_hull_meV_per_atom": 53, "magnetic_order": "none"}, "notes_on_the_results": {"notes": ["Without the coupling, neither edge is a threefold level that lies clear of the other bands, so no split-off energy is given."]}, "run_times": {"this_property": ["r²SCAN+SOC single point with band energies (18 atoms, 40 k-points, with a search for the band edges over many further k-points): 14 s on 16 vCPUs (AMD EPYC)."]}}